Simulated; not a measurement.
{"series": "Ions by the loss of OMe from AlClₙ(OMe), in the gas", "what_changes": "the number of Cl ligands, n", "about": "These values are gathered from the members' own records, and the series may have further members that aren't given here. A pair of members is compared in the methods that have both. The methods disagree on it if two put it in opposite orders, each by more than any stated margin, and it's otherwise too close to tell if one is within that margin. Signs are counted likewise. A percentage is null where the mean size is within the margin. Agreement between methods doesn't show that they're right.", "quantities": [{"quantity": "the threshold at 0 K of dissociative attachment, with the electron on what is lost, in eV", "methods_and_checks": ["A threshold is the least energy that an electron has to bring for the parts at rest, with no barrier or resonance calculated, and a negative one means that the step gives out energy. Single points in PySCF, in a triple-zeta basis with diffuse functions (quadruple zeta for CCSD(T)), on ωB97X-D3(BJ) structures, with a shared spin–orbit shift and, unless the value is vertical, zero-point energy. A member may never have been made. Each ion has the lowest form that any start reached. Other isomers weren't searched for, and may lie lower. Thresholds of attachment aren't checked against measurements."], "members": [{"member": "e⁻ + Al(OMe) → Al + OCH3⁻", "ωB97M-V": 3.61, "PBE0-D3(BJ)": 3.41, "r²SCAN-D4": 3.42, "B2GP-PLYP-D3(BJ)": 3.55, "CCSD(T)": 3.55}, {"member": "e⁻ + AlCl(OMe) → AlCl + OCH3⁻", "ωB97M-V": 1.11, "PBE0-D3(BJ)": 1.37, "r²SCAN-D4": 1.54, "B2GP-PLYP-D3(BJ)": 1.37, "CCSD(T)": 1.3}, {"member": "e⁻ + AlCl2(OMe) → AlCl2 + OCH3⁻", "ωB97M-V": 3.38, "PBE0-D3(BJ)": 3.15, "r²SCAN-D4": 3.14, "B2GP-PLYP-D3(BJ)": 3.35, "CCSD(T)": 3.39}], "agreement": {"margin": 0.05, "all methods": {"on_each_member's_sign": {"agree": 3, "disagree": 0}, "on_each_pair's_order": {"agree": 3, "disagree": 0}}, "PBE0-D3(BJ) against ωB97M-V": {"on_each_member's_sign": {"agree": 3, "disagree": 0}, "on_each_pair's_order": {"agree": 3, "disagree": 0}, "mean_difference": -0.0567, "mean_absolute_difference_as_percent_of_the_mean_size": 8.5, "mean_absolute_difference_in_changes_between_members_as_percent_of_their_mean_size": 19.6}, "r²SCAN-D4 against ωB97M-V": {"on_each_member's_sign": {"agree": 3, "disagree": 0}, "on_each_pair's_order": {"agree": 3, "disagree": 0}, "mean_difference": 0.0, "mean_absolute_difference_as_percent_of_the_mean_size": 10.6, "mean_absolute_difference_in_changes_between_members_as_percent_of_their_mean_size": 26.8}, "B2GP-PLYP-D3(BJ) against ωB97M-V": {"on_each_member's_sign": {"agree": 3, "disagree": 0}, "on_each_pair's_order": {"agree": 3, "disagree": 0}, "mean_difference": 0.0567, "mean_absolute_difference_as_percent_of_the_mean_size": 4.3, "mean_absolute_difference_in_changes_between_members_as_percent_of_their_mean_size": 12.8}, "CCSD(T) against ωB97M-V": {"on_each_member's_sign": {"agree": 3, "disagree": 0}, "on_each_pair's_order": {"agree": 3, "disagree": 0}, "mean_difference": 0.0467, "mean_absolute_difference_as_percent_of_the_mean_size": 3.2, "mean_absolute_difference_in_changes_between_members_as_percent_of_their_mean_size": 10.0}}}, {"quantity": "the threshold at 0 K of dissociative ionisation, in eV", "methods_and_checks": ["A threshold is the least energy that an electron has to bring for the parts at rest, with no barrier or resonance calculated, and a negative one means that the step gives out energy. Single points in PySCF, in a triple-zeta basis with diffuse functions (quadruple zeta for CCSD(T)), on ωB97X-D3(BJ) structures, with a shared spin–orbit shift and, unless the value is vertical, zero-point energy. A member may never have been made. Each ion has the lowest form that any start reached. Other isomers weren't searched for, and may lie lower. The check that follows covers only the members that are marked as within it. On 16 measured thresholds of dissociative ionisation (of halomethanes, three hydrides and three carbonyls), ωB97M-V is off by a mean of 0.25 eV (2.1%), which passes the limit of 3% that was set beforehand, as do its trends."], "members": [{"member": "e⁻ + Al(OMe) → Al⁺ + OCH3 + 2 e⁻", "ωB97M-V": 10.73, "PBE0-D3(BJ)": 10.87, "r²SCAN-D4": 10.96, "B2GP-PLYP-D3(BJ)": 10.93, "CCSD(T)": 11.06}, {"member": "e⁻ + AlCl(OMe) → AlCl⁺ + OCH3 + 2 e⁻", "ωB97M-V": 11.86, "PBE0-D3(BJ)": 11.88, "r²SCAN-D4": 11.9, "B2GP-PLYP-D3(BJ)": 12.01, "CCSD(T)": 12.09}, {"member": "e⁻ + AlCl2(OMe) → AlCl2⁺ + OCH3 + 2 e⁻", "ωB97M-V": 12.58, "PBE0-D3(BJ)": 12.47, "r²SCAN-D4": 12.49, "B2GP-PLYP-D3(BJ)": 12.66, "CCSD(T)": 12.75}], "agreement": {"margin": 0.05, "all methods": {"on_each_member's_sign": {"agree": 3, "disagree": 0}, "on_each_pair's_order": {"agree": 3, "disagree": 0}}, "PBE0-D3(BJ) against ωB97M-V": {"on_each_member's_sign": {"agree": 3, "disagree": 0}, "on_each_pair's_order": {"agree": 3, "disagree": 0}, "mean_difference": 0.0167, "mean_absolute_difference_as_percent_of_the_mean_size": 0.8, "mean_absolute_difference_in_changes_between_members_as_percent_of_their_mean_size": 13.5}, "r²SCAN-D4 against ωB97M-V": {"on_each_member's_sign": {"agree": 3, "disagree": 0}, "on_each_pair's_order": {"agree": 3, "disagree": 0}, "mean_difference": 0.06, "mean_absolute_difference_as_percent_of_the_mean_size": 1.0, "mean_absolute_difference_in_changes_between_members_as_percent_of_their_mean_size": 17.3}, "B2GP-PLYP-D3(BJ) against ωB97M-V": {"on_each_member's_sign": {"agree": 3, "disagree": 0}, "on_each_pair's_order": {"agree": 3, "disagree": 0}, "mean_difference": 0.143, "mean_absolute_difference_as_percent_of_the_mean_size": 1.2, "mean_absolute_difference_in_changes_between_members_as_percent_of_their_mean_size": 6.5}, "CCSD(T) against ωB97M-V": {"on_each_member's_sign": {"agree": 3, "disagree": 0}, "on_each_pair's_order": {"agree": 3, "disagree": 0}, "mean_difference": 0.243, "mean_absolute_difference_as_percent_of_the_mean_size": 2.1, "mean_absolute_difference_in_changes_between_members_as_percent_of_their_mean_size": 8.6}}}, {"quantity": "the threshold at 0 K of dissociative attachment, with the electron on what remains, in eV", "methods_and_checks": ["A threshold is the least energy that an electron has to bring for the parts at rest, with no barrier or resonance calculated, and a negative one means that the step gives out energy. Single points in PySCF, in a triple-zeta basis with diffuse functions (quadruple zeta for CCSD(T)), on ωB97X-D3(BJ) structures, with a shared spin–orbit shift and, unless the value is vertical, zero-point energy. A member may never have been made. Each ion has the lowest form that any start reached. Other isomers weren't searched for, and may lie lower. Thresholds of attachment aren't checked against measurements."], "members": [{"member": "e⁻ + Al(OMe) → Al⁻ + OCH3", "ωB97M-V": 4.75, "PBE0-D3(BJ)": 4.28, "r²SCAN-D4": 4.22, "B2GP-PLYP-D3(BJ)": 4.75, "CCSD(T)": 4.66}, {"member": "e⁻ + AlCl(OMe) → AlCl⁻ + OCH3", "ωB97M-V": 2.57, "PBE0-D3(BJ)": 2.48, "r²SCAN-D4": 2.6, "B2GP-PLYP-D3(BJ)": 2.78, "CCSD(T)": 2.7}, {"member": "e⁻ + AlCl2(OMe) → AlCl2⁻ + OCH3", "ωB97M-V": 2.41, "PBE0-D3(BJ)": 2.3, "r²SCAN-D4": 2.44, "B2GP-PLYP-D3(BJ)": 2.6, "CCSD(T)": 2.58}], "agreement": {"margin": 0.05, "all methods": {"on_each_member's_sign": {"agree": 3, "disagree": 0}, "on_each_pair's_order": {"agree": 3, "disagree": 0}}, "PBE0-D3(BJ) against ωB97M-V": {"on_each_member's_sign": {"agree": 3, "disagree": 0}, "on_each_pair's_order": {"agree": 3, "disagree": 0}, "mean_difference": -0.223, "mean_absolute_difference_as_percent_of_the_mean_size": 6.9, "mean_absolute_difference_in_changes_between_members_as_percent_of_their_mean_size": 16.2}, "r²SCAN-D4 against ωB97M-V": {"on_each_member's_sign": {"agree": 3, "disagree": 0}, "on_each_pair's_order": {"agree": 3, "disagree": 0}, "mean_difference": -0.157, "mean_absolute_difference_as_percent_of_the_mean_size": 6.1, "mean_absolute_difference_in_changes_between_members_as_percent_of_their_mean_size": 23.9}, "B2GP-PLYP-D3(BJ) against ωB97M-V": {"on_each_member's_sign": {"agree": 3, "disagree": 0}, "on_each_pair's_order": {"agree": 3, "disagree": 0}, "mean_difference": 0.133, "mean_absolute_difference_as_percent_of_the_mean_size": 4.1, "mean_absolute_difference_in_changes_between_members_as_percent_of_their_mean_size": 9.0}, "CCSD(T) against ωB97M-V": {"on_each_member's_sign": {"agree": 3, "disagree": 0}, "on_each_pair's_order": {"agree": 3, "disagree": 0}, "mean_difference": 0.07, "mean_absolute_difference_as_percent_of_the_mean_size": 4.0, "mean_absolute_difference_in_changes_between_members_as_percent_of_their_mean_size": 11.1}}}]}